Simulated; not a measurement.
{"formula": "Rb3Nb2AsSe11", "space_group": "Cc", "property": "effective masses", "method": {"name": "r²SCAN+rVV10 without spin–orbit coupling or phonons, as the bare bands' conductivity masses, averaged over each edge's carriers at 300 K", "program": "The DFT code and BoltzTraP2 26.3.1", "known_error": "We have no test on bands as narrow as its holes', whose masses depend strongly on the functional, and whose real carriers often hop as small polarons, while in our tests the electrons' masses of 12 semiconductors were 8% off HSE06's."}, "notes": ["A carrier's mass is the harmonic mean over directions.", "The distance to the next band is the least at one k-point, among the states within 0.1 eV of the edge.", "Coordinates of k are in the reciprocal axes of the conventional cell.", "The remaining notes are on the crystal's structure and ground state.", "The gap in r²SCAN+rVV10 is typically 20 to 30% too narrow, by our tests."], "caution": "Some of these results are doubtful; see the notes after them.", "structure": {"cell": {"a": 15.099, "b": 13.216, "c": 10.045, "beta": 99.97}, "sites": [["Rb", "4a", 0, 0.0676, 0], ["Rb", "4a", 0.1114, 0.4211, 0.7562], ["Rb", "4a", 0.2482, 0.0783, 0.6703], ["Nb", "4a", 0.1993, 0.2283, 0.2735], ["Nb", "4a", 0.3822, 0.2957, 0.0871], ["As", "4a", 0.4641, 0.1577, 0.8219], ["Se", "4a", 0.0334, 0.168, 0.6738], ["Se", "4a", 0.0882, 0.3101, 0.0775], ["Se", "4a", 0.1176, 0.343, 0.4311], ["Se", "4a", 0.1298, 0.0792, 0.3315], ["Se", "4a", 0.2028, 0.2056, 0.0145], ["Se", "4a", 0.296, 0.4635, 0.0263], ["Se", "4a", 0.3052, 0.4059, 0.2493], ["Se", "4a", 0.3307, 0.2514, 0.4792], ["Se", "4a", 0.3679, 0.1613, 0.2927], ["Se", "4a", 0.3948, 0.3198, 0.8294], ["Se", "4a", 0.3943, 0.1, 0.0102]], "relaxed_in": "r²SCAN+rVV10", "starting_structure": "a measured one from the Crystallography Open Database"}, "values": {"electron_mass_mₑ": 1.6, "electron_masses_by_direction_mₑ": {"at 8° from [10−1]": 0.72, "at 15° from [101]": 3.4, "along b": 6.0}, "electron_density_of_states_mass_mₑ": 2.9, "effective_density_of_conduction_states_at_300_K_per_cm3": 1.2e+20, "conduction_bottom_at": "near k = (0.88, 0.06, −0.54)", "distance_to_the_next_conduction_band_eV": 0.0, "hole_mass_mₑ": 5.6, "hole_masses_by_direction_mₑ": {"along [10−1]": 2.2, "along b": 23, "at 23° from [101]": 26}, "hole_density_of_states_mass_mₑ": 8.1, "effective_density_of_valence_states_at_300_K_per_cm3": 5.8e+20, "valence_top_at": "Γ", "distance_to_the_next_valence_band_eV": 0.0}, "ground_state": {"method": "r²SCAN+rVV10", "program": "dft", "energy_above_hull_meV_per_atom": 0, "magnetic_order": "none"}, "notes_on_the_results": {"notes": ["With spin–orbit coupling the valence top is at a point near k = (0.33, 0, 0.25), so the holes' masses may differ from these."]}, "run_times": {"this_property": ["r²SCAN+rVV10 single point with band energies, 7 runs (34 atoms, 12 k-points): from 17 s (bands at 1 k-point) to 13 min (bands at 320 k-points) on 16 vCPUs, summing to 32 min.", "BoltzTraP2, band interpolation and Boltzmann transport (34 atoms, 12 bands, 459 irreducible k-points): 15 s on 4 vCPUs (AMD EPYC).", "Together these used 8.6 vCPU-hours."]}}